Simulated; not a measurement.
{"formula": "SrMg3SiN4", "space_group": "I4_1/a", "property": "the gap and the moments in a hybrid functional", "method": {"name": "a hybrid functional, starting from the crystal as relaxed in r²SCAN", "program": "dft", "settings": {"hybrid": "B3LYP"}, "run_in": "B3LYP", "as_run": ["The DFT code calculated the crystal as relaxed in r²SCAN, with no atom moved, in B3LYP, which has 20% exact exchange at every range, with parameters fitted to molecules."], "in_general": "Bands and any moments are made self-consistent in the hybrid from the ground state's magnetic order, with atoms held and without spin–orbit coupling. The less a crystal screens, the more exact exchange it needs. In our tests against 125 nonmagnetic solids' measured gaps, HSE06 was mostly nearer where PBE0 gave under 5 eV, which averaged 0.5 too wide. PBE0 was nearer above. Beyond 6.5 eV both fell short. The DFT code gives the levels and the moments, and our own scripts find the band edges among them."}, "notes": ["The DFT code calculated the crystal as relaxed in r²SCAN, with no atom moved, in B3LYP, which has 20% exact exchange at every range, with parameters fitted to molecules."], "values": {"band_gap_by_B3LYP_in_eV": 4.32}, "structure": {"origin_choice": 2, "cell": {"a": 11.519, "c": 13.543}, "sites": [["Sr", "16f", 0.2393, 0.0113, 0.3248], ["Mg", "16f", 0.0032, 0.3898, 0.8204], ["Mg", "16f", 0.0213, 0.4104, 0.5604], ["Mg", "16f", 0.0264, 0.4044, 0.0621], ["Si", "16f", 0.0358, 0.427, 0.3064], ["N", "16f", 0.0436, 0.096, 0.4171], ["N", "16f", 0.0531, 0.0767, 0.2001], ["N", "16f", 0.0804, 0.0749, 0.6856], ["N", "16f", 0.0934, 0.086, 0.9485]], "relaxed_in": "r²SCAN", "starting_structure": "a measured one from the Crystallography Open Database"}, "notes_on_the_results": {"notes": ["Band gap (B3LYP): 4.32 eV, indirect, from a point near k = (0, 0, 0.83) to Γ. The least direct gap is 4.67 eV, at Γ. r²SCAN's own gap is 3.16 eV, and its least direct gap is 3.49 eV. Here k is in the reciprocal axes of the conventional cell."]}, "run_times": {"this_calculation": ["B3LYP single point with band energies (72 atoms, 2×2×2 k-mesh, bands at 3 k-points): 39 s on 32 vCPUs (AMD EPYC)."]}}